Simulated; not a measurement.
{"formula": "Pb4VSb3O13", "space_group": "Cm", "property": "band gap", "method": {"name": "HSE06, without phonons or spin–orbit coupling", "program": "dft", "known_error": "In our tests on seven magnetic oxides of Ti or V, HSE06's gap was 0.9 to 2.2 eV wider than the measured one."}, "notes": ["Whether the gap is direct is judged in the zone of the magnetic cell, which is twice as large as the crystal's primitive cell and folds its bands.", "Spin–orbit coupling, which is left out, may narrow or close this gap.", "In our tests on 186 insulators with lead, it took 0.3 eV off the gap in the median, and up to 1.4.", "HSE06 can hold up moments and open a false gap in a compound that is really a metal, as many with one d electron or a mixed valence are.", "HSE06 with spin–orbit coupling isn't set up here for magnets.", "The remaining notes are on the crystal's structure and ground state.", "r²SCAN+U can choose the wrong magnetic order, or give one to a crystal that really has none.", "With a U, an order of the d orbitals can distort a crystal far more than it really does."], "caution": "The crystal's structure or ground state is in some doubt; see the notes after the results.", "structure": {"cell": {"a": 12.77, "b": 7.448, "c": 7.435, "beta": 124.81}, "sites": [["Pb", "2a", 0, 0, 0], ["Pb", "2a", 0.0026, 0, 0.4964], ["Pb", "4b", 0.247, 0.2472, 0.4947], ["V", "2a", 0.5005, 0, 0.9972], ["Sb", "2a", 0.5003, 0, 0.4998], ["Sb", "4b", 0.2498, 0.2506, 0.998], ["O", "2a", 0.1779, 0, 0.9251], ["O", "2a", 0.4287, 0, 0.6705], ["O", "2a", 0.5747, 0, 0.3315], ["O", "2a", 0.8197, 0, 0.0695], ["O", "2a", 0.8761, 0, 0.6209], ["O", "4b", 0.1232, 0.3036, 0.6808], ["O", "4b", 0.1278, 0.3051, 0.0699], ["O", "4b", 0.372, 0.1993, 0.9242], ["O", "4b", 0.3761, 0.1983, 0.3186]], "relaxed_in": "r²SCAN+U (U = 1 eV on V)", "starting_structure": "a guess, made by putting other elements into another crystal's structure, and relaxing or resizing it with learned potentials"}, "values": {"band_gap_eV": 0.94, "gap_type": "direct", "least_direct_gap_eV": 0.94, "band_gap_with_spin_orbit_eV": null, "sizes_of_the_largest_moments_within_atomic_spheres_μB": {"V": 1.55}}, "ground_state": {"method": "r²SCAN+U", "program": "dft", "energy_above_hull_meV_per_atom": 0, "band_gap_eV": 0.07, "band_gap_with_spin_orbit_eV": 0.0, "magnetic_order": "antiferromagnetic", "kind_of_order_is_decided_in_this_method": false}, "notes_on_the_results": {"notes": ["The remaining notes are on the crystal's structure and ground state.", "The crystal's structure is within 0.1 Å of space group R3m.", "The crystal's relaxation began in space group R3m with 21 atoms in the primitive cell, and didn't keep that symmetry.", "The magnetic order is undecided, since the lowest states are too close to rank with confidence."]}, "run_times": {"this_property": ["HSE06 single point with band energies, 3 runs (42 atoms, 15 k-points, bands at 5 k-points, spin-polarised): 2.5 to 4.2 min each on 32 vCPUs (Intel Xeon), summing to 9.9 min.", "PBEsol+U single point, 2 runs (42 atoms, 4 k-points, spin-polarised): 18 to 24 s each on 4 vCPUs (Intel Xeon).", "PBEsol+U search for the lowest filling of the orbitals (42 atoms, 4 k-points, spin-polarised, light settings): 4.7 min on 4 vCPUs (Intel Xeon).", "Together these used 5.6 vCPU-hours."]}}